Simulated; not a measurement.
{"formula": "Ag3S2Br2", "space_group": "C2/m", "property": "electric field gradients and quadrupole couplings", "method": {"name": "r²SCAN", "program": "dft", "known_error": "In our tests on 74 crystals, 83 quadrupole couplings of various elements lay typically 10% from the measured ones, and within 25% four times in five, though small ones can be far off."}, "notes": ["The gradients are for atoms at rest. Vzz is the tensor's principal value of largest size. A coupling is the size of eQVzz/h, for the isotope's tabulated quadrupole moment Q (Stone, IAEA, INDC(NDS)-0833, 2021). A site's number counts its element's sites in the structure's order."], "caution": "Some of these results are doubtful; see the notes after them.", "structure": {"cell": {"a": 14.048, "b": 3.923, "c": 6.109, "beta": 108.4}, "sites": [["Ag", "2a", 0, 0, 0], ["Ag", "4i", 0.3232, 0, 0.3196], ["S", "4i", 0.0573, 0, 0.6507], ["Br", "4i", 0.3293, 0, 0.8031]], "relaxed_in": "r²SCAN", "starting_structure": "a guess, made by putting other elements into another crystal's structure, and relaxing or resizing it with learned potentials"}, "values": {"sites": {"Ag1": {"Vzz_1e21_V_per_m2": -10.1, "asymmetry": 0.03}, "Ag2": {"Vzz_1e21_V_per_m2": 3.09, "asymmetry": 0.26}, "S": {"Vzz_1e21_V_per_m2": 18.6, "asymmetry": 0.38, "isotope": "33S", "quadrupole_coupling_size_MHz": 31.3, "highest_NQR_line_MHz": 16.0}, "Br": {"Vzz_1e21_V_per_m2": -7.13, "asymmetry": 0.15, "Vzz_axis": "at 83° to its shortest bond (to Ag)", "isotope": "79Br", "quadrupole_coupling_size_MHz": 53.2, "highest_NQR_line_MHz": 26.7}}}, "ground_state": {"method": "r²SCAN", "program": "dft", "energy_above_hull_meV_per_atom": 1, "magnetic_order": "none"}, "notes_on_the_results": {"notes": ["By Löwdin's projections, Br's p orbital along the axis of Vzz holds 1.89 electrons, and the two across it 1.83 each on average. These counts move charge from anions to cations, so they compare only between sites with like neighbours, and to about 0.03 electron. In our tests an imbalance of under 0.2 electron followed the gradient poorly.", "At Ag1, Ag2 and S, a coarser mesh of k-points may change the gradient by up to a quarter, or by 0.04 × 10²¹ V/m² where it is small."]}, "run_times": {"this_property": ["r²SCAN single point with electric field gradients, 2 runs (7 atoms): 23 s (1,296 k-points) and 25 s (2,646 k-points) on 16 vCPUs (Intel Xeon).", "r²SCAN single point (7 atoms, 600 k-points): 20 s on 16 vCPUs (Intel Xeon).", "Together these used 18 vCPU-minutes."]}}